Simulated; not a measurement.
{"material": "amorphous SiO₂/largely crystalline HfO₂ with an oxide layer of C", "family": "dipole layers between amorphous silica and largely crystalline hafnia", "design": {"dopant": "C", "codopant": null, "share": 50}, "added_cations_1e14_per_cm2": {"C": 7.26}, "method": "Learned potentials made this structure. NEP89 quenched the two films, and PET-MAD relaxed them, and then, with every mass set to 25 u, melted the middle of the stack at 5000 K, held it at 3200 K for 4.5 ps, cooled it to 1400 K in 9 ps and then to 100 K, and relaxed it. r²SCAN at 500 eV (PAW, Γ point, dipole correction) then relaxed it for up to 12 steps, towards 0.12 eV/Å. Atoms tagged 0 stayed where the potentials put them, and those tagged 2 moved as one body. The undoped stacks' and crystalline oxides' values were calculated beforehand in the DFT code, with the same PAW files. A threshold shift is the vacuum step of a blank, which is the same stack with a layer of HfO₂, less this stack's. In trials with C alone, no chain of bonds joined the silica to the hafnia in 12 of 16 cells. The shift of such a cell is that of two separate faces with the oxide between them, and not of a bonded gate stack. About half of the carbon was free CO₂.", "check_against_measurements": "This method missed its check: for six elements, differences between mean shifts were 0.32 V off, where 0.25 was allowed and predicting no change gives 0.44. That supports a large change's direction, and not its size. The other quantities are unchecked. No measured shift was compared for C.", "limits": "There is no silicon channel, gate metal or fixed charge, and the layer was put at the interface by hand. The potentials have no explicit long-range electrostatics. PET-MAD's energies favour large dipoles more than r²SCAN's do, so it probably exaggerates differences between layers. The slab's free faces can set its gap. The melt's height is fixed by an assumed volume for each oxide, which the added thickness mostly repeats.", "note": "This is one small glass. Its step scatters from glass to glass by 0.6 to 1.2 V, depending on the layer, so only the mean of many is a prediction. A state's shares are as the DFT code divides it among the atoms, and another division would give other shares.", "zero_of_the_shifts": "The blank only adds HfO₂ to HfO₂, which should shift nothing, yet its vacuum step lies 0.26 ± 0.05 V from that of the stack with no layer, for an unknown cause. So the zero of these shifts is unsure by about that much, and those from the blank were mostly more negative than the measured ones.", "r2SCAN": {"vacuum_step_hafnia_less_silica_eV": -1.435, "slab_gap_eV": 2.606, "highest_filled_state_shares": {"O": 0.96, "Si": 0.01, "Hf": 0.0, "C": 0.03}, "lowest_empty_state_shares": {"O": 0.49, "Si": 0.0, "Hf": 0.47, "C": 0.04}, "threshold_shift_V": -0.394, "largest_force_left_eV_per_angstrom": 1.304, "dopants": {"C": {"effective_coordination_number": 2.19, "oxygen_bond_angstrom": 1.193, "share_of_its_oxygens_on_Si": 0.06, "share_of_its_oxygens_on_Hf": 0.28}}, "Si_O_Si_bridges": 47, "oxygens_on_one_Si": 2, "O_O_bonds": 0}, "structure_from_the_learned_potentials": {"cell_angstrom": [10.5, 10.5, 30.0], "elements": "O O Si O O Si O O O O Si Si O Si O O Si Si Si O Si O O O Si Si O O O O Si Si O O O O Si O O O O O Si O Si Si O Si O O O O Si O O O O O O O O Si O Si Si Si O O Si O O O O O Hf O O O O O O Hf Hf Hf Hf O Hf Hf O O O O O O O Hf O Hf O O O O O O Hf O Hf Hf O O Hf O Hf O O O O O Hf Hf Hf O O Hf O O O Hf O O O Hf Hf O O Hf O O O O Hf Hf O O O C O C C C C O O C O O O O O C O O O O O O O C", "tags": "100111001101111001110010100101000110100000010100001100010110011111110101211221212111122111112222212112211222112221221111111122221112212212112222111111111111111111111111", "positions_angstrom": [[8.799, 3.267, 9.434], [4.109, 6.675, 7.238], [1.584, 4.051, 7.761], [8.872, 8.694, 12.173], [7.537, 4.976, 10.811], [1.381, 4.653, 10.928], [2.352, 7.379, 5.485], [8.678, 5.124, 7.378], [3.451, 2.366, 9.645], [6.678, 1.124, 10.929], [1.629, 8.667, 6.205], [8.767, 3.909, 10.915], [5.802, 6.885, 10.939], [1.525, 9.062, 9.362], [7.635, 0.266, 13.145], [1.655, 8.47, 7.832], [7.398, 9.168, 8.294], [5.377, 7.948, 12.132], [9.222, 9.454, 10.763], [2.429, 3.614, 11.668], [3.836, 0.393, 6.063], [2.869, 3.189, 7.293], [3.897, 7.427, 12.515], [0.127, 3.354, 7.597], [2.353, 7.57, 11.886], [7.943, 5.652, 6.014], [7.91, 9.407, 5.194], [0.004, 8.944, 9.946], [6.96, 10.434, 7.374], [1.431, 8.267, 12.96], [5.672, 6.67, 7.658], [6.789, 10.482, 5.753], [5.194, 10.15, 5.513], [1.928, 0.149, 9.264], [5.271, 9.585, 12.026], [5.534, 3.272, 6.419], [7.828, 9.117, 13.37], [0.074, 8.82, 5.717], [6.182, 8.06, 8.354], [6.534, 6.389, 6.326], [7.602, 4.289, 5.142], [2.514, 9.981, 5.811], [3.943, 3.288, 6.064], [4.49, 0.03, 9.946], [9.007, 8.393, 5.92], [5.22, 0.506, 11.28], [3.984, 0.674, 7.668], [2.973, 6.073, 6.232], [8.116, 2.613, 7.045], [3.692, 1.853, 5.309], [10.28, 4.417, 11.256], [1.637, 4.455, 9.341], [9.042, 3.619, 7.893], [3.614, 4.779, 5.41], [7.008, 1.477, 5.109], [2.502, 8.312, 10.401], [8.846, 6.849, 5.367], [1.797, 6.095, 11.458], [8.372, 2.779, 12.047], [8.65, 8.45, 7.518], [5.913, 5.393, 8.626], [3.385, 0.843, 9.125], [9.306, 0.539, 11.123], [8.011, 1.206, 11.842], [3.834, 3.056, 11.065], [6.028, 5.378, 10.313], [8.22, 9.104, 14.963], [4.94, 4.261, 10.854], [7.038, 2.917, 5.879], [7.898, 9.358, 9.802], [1.665, 5.462, 6.983], [4.419, 1.79, 11.961], [0.441, 5.964, 24.885], [6.289, 8.047, 19.81], [2.606, 7.775, 20.771], [8.081, 7.705, 22.876], [5.36, 0.71, 23.071], [6.481, 1.964, 18.075], [8.125, 2.453, 24.83], [9.899, 5.539, 17.392], [0.435, 2.464, 24.89], [4.91, 9.341, 19.072], [2.59, 0.691, 20.761], [7.674, 4.009, 20.83], [7.958, 7.57, 20.808], [0.434, 9.467, 24.891], [6.833, 4.204, 24.458], [0.081, 6.082, 19.599], [4.115, 0.791, 19.28], [6.491, 2.491, 20.958], [3.762, 2.374, 16.313], [3.985, 6.016, 21.246], [8.081, 4.202, 22.872], [8.125, 9.45, 24.836], [5.36, 4.21, 23.068], [1.583, 7.715, 24.462], [0.11, 0.712, 23.074], [10.489, 2.446, 19.526], [2.831, 7.721, 22.875], [1.493, 6.016, 21.028], [3.888, 2.513, 21.218], [8.081, 0.702, 22.878], [5.36, 7.713, 23.07], [1.147, 7.737, 19.188], [2.514, 4.209, 20.803], [0.108, 7.714, 23.075], [4.245, 2.46, 23.357], [6.831, 7.705, 24.461], [1.071, 7.807, 15.826], [1.134, 5.845, 14.597], [1.581, 0.714, 24.465], [8.13, 5.949, 24.831], [9.496, 2.459, 23.359], [6.139, 9.594, 17.508], [5.684, 2.458, 24.885], [2.876, 9.466, 24.835], [3.215, 9.52, 17.282], [8.515, 2.785, 18.578], [5.276, 6.03, 19.724], [7.836, 10.048, 16.641], [10.367, 9.313, 19.504], [3.948, 6.593, 15.661], [1.486, 9.47, 20.977], [5.146, 2.672, 19.578], [2.832, 4.213, 22.872], [2.881, 5.965, 24.826], [2.879, 2.468, 24.834], [9.498, 5.959, 23.359], [0.448, 2.53, 17.108], [9.242, 9.827, 17.914], [1.473, 2.435, 20.928], [9.494, 9.462, 23.362], [6.83, 0.705, 24.462], [4.032, 9.432, 21.084], [5.688, 5.958, 24.882], [4.248, 5.961, 23.353], [9.187, 9.247, 21.106], [0.11, 4.209, 23.074], [9.262, 5.828, 21.119], [0.841, 0.657, 19.263], [1.586, 4.212, 24.46], [4.244, 9.462, 23.36], [5.683, 9.458, 24.888], [2.831, 0.719, 22.878], [3.872, 7.612, 19.119], [4.651, 1.882, 15.745], [8.163, 1.592, 16.722], [8.984, 6.002, 16.831], [3.244, 9.612, 16.114], [1.124, 6.884, 15.115], [7.709, 2.14, 17.801], [8.664, 5.554, 13.416], [6.726, 5.902, 21.125], [0.396, 1.791, 16.207], [5.514, 6.239, 17.327], [5.531, 1.366, 15.201], [9.108, 7.46, 19.171], [6.597, 8.013, 13.253], [3.298, 9.732, 14.976], [4.728, 6.42, 16.484], [0.366, 1.047, 15.332], [8.089, 6.436, 16.265], [9.324, 2.772, 21.073], [3.882, 4.324, 19.314], [6.401, 4.394, 19.204], [0.861, 4.237, 19.264], [9.235, 3.855, 14.886], [8.959, 4.687, 14.119]]}, "structure_after_r2SCAN": {"cell_angstrom": [10.5, 10.5, 30.0], "elements": "O O Si O O Si O O O O Si Si O Si O O Si Si Si O Si O O O Si Si O O O O Si Si O O O O Si O O O O O Si O Si Si O Si O O O O Si O O O O O O O O Si O Si Si Si O O Si O O O O O Hf O O O O O O Hf Hf Hf Hf O Hf Hf O O O O O O O Hf O Hf O O O O O O Hf O Hf Hf O O Hf O Hf O O O O O Hf Hf Hf O O Hf O O O Hf O O O Hf Hf O O Hf O O O O Hf Hf O O O C O C C C C O O C O O O O O C O O O O O O O C", "tags": "100111001101111001110010100101000110100000010100001100010110011111110101211221212111122111112222212112211222112221221111111122221112212212112222111111111111111111111111", "positions_angstrom": [[8.815, 3.256, 9.433], [4.109, 6.675, 7.238], [1.584, 4.051, 7.761], [8.998, 8.596, 12.018], [7.542, 4.938, 10.807], [1.41, 4.658, 10.924], [2.352, 7.379, 5.485], [8.678, 5.124, 7.378], [3.475, 2.366, 9.655], [6.721, 1.147, 10.972], [1.629, 8.667, 6.205], [8.795, 3.9, 10.908], [5.833, 6.874, 10.915], [1.548, 9.082, 9.341], [7.821, 0.162, 13.072], [1.655, 8.47, 7.832], [7.398, 9.168, 8.294], [5.445, 7.952, 12.101], [9.256, 9.451, 10.659], [2.454, 3.622, 11.673], [3.836, 0.393, 6.063], [2.869, 3.189, 7.293], [3.956, 7.443, 12.493], [0.127, 3.354, 7.597], [2.421, 7.545, 11.895], [7.943, 5.652, 6.014], [7.91, 9.407, 5.194], [0.012, 8.943, 9.829], [6.96, 10.434, 7.374], [1.546, 8.306, 13.021], [5.672, 6.67, 7.658], [6.789, 10.482, 5.753], [5.194, 10.15, 5.513], [1.965, 0.158, 9.284], [5.33, 9.588, 12.02], [5.534, 3.272, 6.419], [8.005, 9.004, 13.24], [0.074, 8.82, 5.717], [6.182, 8.06, 8.354], [6.534, 6.389, 6.326], [7.602, 4.289, 5.142], [2.514, 9.981, 5.811], [3.943, 3.288, 6.064], [4.535, 0.05, 9.956], [9.007, 8.393, 5.92], [5.265, 0.519, 11.293], [3.984, 0.674, 7.668], [2.973, 6.073, 6.232], [8.116, 2.613, 7.045], [3.692, 1.853, 5.309], [10.31, 4.43, 11.227], [1.67, 4.463, 9.34], [9.042, 3.619, 7.893], [3.614, 4.779, 5.41], [7.008, 1.477, 5.109], [2.464, 8.374, 10.474], [8.846, 6.849, 5.367], [1.838, 6.108, 11.444], [8.464, 2.748, 12.038], [8.65, 8.45, 7.518], [5.913, 5.393, 8.626], [3.422, 0.846, 9.131], [9.372, 0.528, 11.03], [8.104, 1.178, 11.81], [3.858, 3.058, 11.068], [6.047, 5.364, 10.299], [8.592, 8.928, 14.734], [4.95, 4.266, 10.856], [7.038, 2.917, 5.879], [7.88, 9.383, 9.795], [1.665, 5.462, 6.983], [4.449, 1.797, 11.97], [1.086, 5.511, 24.298], [6.925, 7.612, 19.229], [3.231, 7.332, 20.198], [8.726, 7.252, 22.289], [6.006, 0.257, 22.484], [7.359, 1.45, 17.612], [8.77, 2.001, 24.244], [10.872, 5.352, 16.777], [1.08, 2.011, 24.303], [5.497, 8.865, 18.526], [3.236, 0.248, 20.18], [8.36, 3.563, 20.199], [8.607, 7.13, 20.212], [1.079, 9.014, 24.305], [7.478, 3.752, 23.871], [0.753, 5.666, 19.001], [4.78, 0.354, 18.716], [7.152, 2.088, 20.412], [4.47, 2.196, 16.066], [4.642, 5.558, 20.66], [8.726, 3.75, 22.286], [8.77, 8.998, 24.25], [6.005, 3.757, 22.481], [2.228, 7.262, 23.876], [0.756, 0.259, 22.487], [11.186, 2.006, 18.984], [3.476, 7.268, 22.289], [2.143, 5.585, 20.455], [4.55, 2.07, 20.634], [8.726, 0.249, 22.291], [6.005, 7.26, 22.483], [1.8, 7.327, 18.632], [3.164, 3.778, 20.219], [0.753, 7.262, 22.489], [4.89, 2.008, 22.77], [7.476, 7.253, 23.874], [1.283, 8.376, 15.243], [0.855, 6.415, 14.168], [2.226, 0.262, 23.879], [8.775, 5.496, 24.244], [10.141, 2.006, 22.773], [6.624, 9.276, 16.986], [6.329, 2.005, 24.298], [3.522, 9.013, 24.249], [3.652, 9.05, 16.829], [9.219, 2.659, 18.115], [5.916, 5.576, 19.127], [8.298, 10.004, 16.317], [11.003, 8.906, 18.94], [4.467, 6.319, 15.139], [2.122, 9.036, 20.424], [5.809, 2.214, 19.017], [3.477, 3.76, 22.285], [3.527, 5.512, 24.239], [3.524, 2.015, 24.247], [10.143, 5.506, 22.772], [1.219, 2.172, 16.583], [9.619, 9.735, 17.675], [2.137, 1.993, 20.382], [10.139, 9.009, 22.776], [7.475, 0.252, 23.876], [4.662, 8.985, 20.518], [6.333, 5.506, 24.295], [4.894, 5.509, 22.767], [9.856, 8.788, 20.556], [0.755, 3.757, 22.487], [9.913, 5.396, 20.511], [1.552, 0.223, 18.7], [2.231, 3.76, 23.874], [4.889, 9.009, 22.774], [6.328, 9.005, 24.302], [3.476, 0.266, 22.292], [4.493, 7.127, 18.541], [5.307, 1.629, 15.49], [9.004, 1.541, 16.183], [9.97, 5.931, 16.282], [3.641, 9.339, 15.686], [1.206, 7.618, 14.252], [8.524, 1.932, 17.299], [8.713, 5.43, 13.253], [7.39, 5.448, 20.493], [1.076, 1.578, 15.574], [6.09, 5.747, 16.702], [6.157, 1.067, 14.939], [9.777, 7.076, 18.586], [6.706, 7.985, 13.174], [3.748, 9.681, 14.588], [5.264, 6.046, 15.92], [0.98, 0.994, 14.585], [8.99, 6.391, 15.897], [9.995, 2.282, 20.525], [4.523, 3.858, 18.738], [7.014, 3.922, 18.599], [1.533, 3.802, 18.737], [9.762, 3.818, 14.558], [9.261, 4.629, 13.889]]}, "run_times": ["melt and quench of 2 cells with the learned potential PET-MAD, 64 runs (168 atoms): 2,936 to 5,599 s each on 4 vCPUs (AMD EPYC).", "r²SCAN relaxation, 125 runs (168 atoms): 223 to 1,000 s each on 16 vCPUs (AMD EPYC, Intel Xeon).", "HSE06 single point, 3 runs (168 atoms): 396 to 629 s each on 16 vCPUs (AMD EPYC).", "r²SCAN relaxation (168 atoms): 431 s on 16 vCPUs (AMD EPYC)."]}